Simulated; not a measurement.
{"formula": "C12H16Cl2CuN4O2", "space_group": "P-1", "property": "orbital make-up of the electronic states", "method": {"name": "r²SCAN+rVV10, with Löwdin's projections of the states", "program": "our DFT code", "known_error": "In our tests on 61 crystals, our DFT code and VASP agreed within 0.05 eV on a centre and 1 point on a share nine times in ten, but another choice of orbitals often changes a share by 10 to 60% of itself, and typically moves a centre by 0.1 eV, or by 0.3 for an early metal's d and 0.7 for a metal's p."}, "notes": ["Our DFT code projects the states on free atoms' orbitals, made orthogonal by Löwdin's method, and our own script averages over energy, so counts and shares are approximate.", "A shell's centre is the mean energy of the middle 80% of its filled states, over all its element's atoms, and its marks are the means around their 10% and 90% points. Its count includes its share of the bonds, so a formally empty shell has one too.", "Energies are from the valence-band top, and states are counted down to −12 eV. A shell may have gaps between its marks, so its centre is a mean and needn't be a level. Weight in a distant band can pull a mark far out, and the centre too.", "The shares of the highest filled and the lowest empty state are means over any states that are degenerate with them. Those within 0.3 eV can differ, since a flatter band nearby can outweigh that state.", "The rest of the states lies in shells that aren't named, such as most elements' outer s, or in no orbital, as between the atoms. Most metals' empty p shells aren't projected on, so their neighbours' counts and shares take in part of that weight.", "The remaining notes are on the crystal's structure and ground state.", "r²SCAN binds monovalent Cu in halides too weakly against divalent Cu and the metal, by 0.3 to 0.5 eV for each Cu atom in our tests against measurement. So it makes the real CuCl, CuBr and CuI unstable, and halides with less Cu too stable.", "Without a U, the gap in r²SCAN+rVV10 of a compound with moments on an open d shell can be several times too narrow.", "r²SCAN+rVV10 can choose the wrong magnetic order, or give one to a crystal that really has none."], "caution": "Some of these results are doubtful; see the notes after them.", "structure": {"cell": {"a": 3.726, "b": 7.878, "c": 12.184, "alpha": 89.2, "beta": 85.2, "gamma": 86.1}, "sites": [["N", "2i", 0.0066, 0.1667, 0.8741], ["N", "2i", 0.0591, 0.6016, 0.2979], ["H", "2i", 0.0926, 0.5771, 0.8102], ["H", "2i", 0.0798, 0.6266, 0.5101], ["H", "2i", 0.1389, 1.015, 0.2315], ["H", "2i", 0.1504, 0.3671, 0.966], ["H", "2i", 0.2131, 0.8755, 0.6193], ["H", "2i", 0.3459, 0.1281, 0.4456], ["H", "2i", 0.5247, 0.7017, 0.6428], ["H", "2i", 0.4736, 0.3879, 0.5527], ["Cu", "1a", 0, 0, 0], ["C", "2i", 0.0392, 0.4447, 0.8001], ["C", "2i", 0.0717, 0.331, 0.8867], ["C", "2i", 0.0835, 0.8831, 0.2225], ["C", "2i", 0.1181, 0.7641, 0.3086], ["C", "2i", 0.3131, 0.699, 0.4856], ["C", "2i", 0.4337, 0.793, 0.581], ["O", "2i", 0.2177, 0.8237, 0.4026], ["Cl", "2i", 0.4279, 0.8233, 0.905]], "relaxed_in": "r²SCAN+rVV10", "starting_structure": "a measured one from the Crystallography Open Database"}, "values": {"filled_shells": {"N 2p": {"electrons_per_atom": 3.5, "centre_eV": -4.9, "lower_mark_eV": -10.2, "upper_mark_eV": -1.5}, "H 1s": {"electrons_per_atom": 0.7, "centre_eV": -5.71, "lower_mark_eV": -10.0, "upper_mark_eV": -2.9}, "Cu 3d": {"electrons_per_atom": 9.3, "centre_eV": -2.15, "lower_mark_eV": -4.0, "upper_mark_eV": -0.6}, "C 2p": {"electrons_per_atom": 2.6, "centre_eV": -5.54, "lower_mark_eV": -9.2, "upper_mark_eV": -1.9}, "O 2p": {"electrons_per_atom": 4.3, "centre_eV": -5.09, "lower_mark_eV": -9.3, "upper_mark_eV": -1.5}, "Cl 3p": {"electrons_per_atom": 5.6, "centre_eV": -1.75, "lower_mark_eV": -3.5, "upper_mark_eV": -0.6}}, "shares_within_0.3_eV_of_the_valence_band_top_percent": {"Cl 3p": 43, "Cu 3d": 32, "N 2p": 13, "C 2p": 4, "H 1s": 2, "the rest": 6}, "shares_within_0.3_eV_of_the_conduction_band_bottom_percent": {"Cu 3d": 53, "Cl 3p": 24, "N 2p": 12, "C 2p": 2, "H 1s": 1, "the rest": 7}, "shares_of_the_highest_filled_state_percent": {"Cl 3p": 44, "Cu 3d": 27, "N 2p": 16, "C 2p": 5, "H 1s": 2, "the rest": 7}, "shares_of_the_lowest_empty_state_percent": {"Cu 3d": 54, "Cl 3p": 22, "N 2p": 12, "C 2p": 2, "H 1s": 2, "the rest": 7}}, "ground_state": {"method": "r²SCAN+rVV10", "program": "our DFT code", "energy_above_hull_meV_per_atom": 253, "magnetic_order": "antiferromagnetic"}, "notes_on_the_results": {"notes": ["What a shell has below the lowest energy that is counted, as in the 2s bands of N, O and F, is left out, so its count can be short. That limit may run through a band here, so the marks and centres of N 2p and H 1s may depend on it."]}, "run_times": {"this_property": ["Our DFT code, r²SCAN+rVV10 single point with density of states (74 atoms, 48 k-points, 280-point k-mesh for the density of states, spin-polarised): 4.3 min on 16 vCPUs (AMD EPYC)."]}}